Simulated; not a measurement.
{"formula": "Ca2FeAsO6", "space_group": "P4mm", "property": "orbital make-up of the electronic states", "method": {"name": "r²SCAN+U (U = 2.5 eV on Fe), with Löwdin's projections of the states", "program": "our DFT code", "known_error": "In our tests on eleven compounds of Cr to Ni, VASP's U, which acts on other orbitals than our DFT code's, gave the d states 1 to 9 points more of the valence edge, in one made the lowest empty state another band's, and moved the d states' centre up by up to 0.4 eV and the anion's p down by up to 0.6 in the five where those were compared, while another choice of orbitals often changes a share by 10 to 60% of itself."}, "notes": ["Our DFT code projects the states on free atoms' orbitals, made orthogonal by Löwdin's method, and our own script averages over energy, so counts and shares are approximate.", "A shell's centre is the mean energy of the middle 80% of its filled states, over all its element's atoms, and its marks are the means around their 10% and 90% points. Its count includes its share of the bonds, so a formally empty shell has one too.", "What a shell has below the lowest energy that is counted, as in the 2s bands of N, O and F, is left out, so its count can be short.", "Energies are from the valence-band top, and states are counted down to −12 eV, or −17 for As 4s. A shell may have gaps between its marks, so its centre is a mean and needn't be a level. Weight in a distant band can pull a mark far out, and the centre too.", "The U lowers the filled states of the shell that it acts on and raises the empty ones, so these figures depend on its size.", "The shares of the highest filled and the lowest empty state are means over any states that are degenerate with them. Those within 0.3 eV can differ, since a flatter band nearby can outweigh that state.", "The rest of the states lies in shells that aren't named, such as most elements' outer s, or in no orbital, as between the atoms. Most metals' empty p shells aren't projected on, so their neighbours' counts and shares take in part of that weight.", "The empty d shell of Ca is projected on for the shares, and not for the counts.", "The d shell of Ca is wide enough to take in part of the neighbours' states, so its weight in the filled states can be too high.", "The remaining notes are on the crystal's structure and ground state.", "In our tests on oxides, the gap in r²SCAN with a U missed measured ones by 0.5 eV on average, and was about as often too wide as too narrow.", "r²SCAN+U can choose the wrong magnetic order, or give one to a crystal that really has none."], "values": {"filled_shells": {"Fe 3d": {"electrons_per_atom": 5.7, "centre_eV": -5.46, "lower_mark_eV": -7.2, "upper_mark_eV": -1.6}, "As 4s": {"electrons_per_atom": 0.6, "centre_eV": -9.69, "lower_mark_eV": -10.1, "upper_mark_eV": -7.3}, "As 4p": {"electrons_per_atom": 1.1, "centre_eV": -5.87, "lower_mark_eV": -7.2, "upper_mark_eV": -3.7}, "O 2p": {"electrons_per_atom": 5.2, "centre_eV": -2.84, "lower_mark_eV": -6.3, "upper_mark_eV": -1.0}}, "shares_within_0.3_eV_of_the_valence_band_top_percent": {"O 2p": 96, "Ca 3d": 3, "the rest": 1}, "shares_within_0.3_eV_of_the_conduction_band_bottom_percent": {"Fe 3d": 82, "O 2p": 12, "As 4s": 2, "Ca 3d": 2, "As 4p": 1, "the rest": 2}, "shares_of_the_highest_filled_state_percent": {"O 2p": 97, "Ca 3d": 2}, "shares_of_the_lowest_empty_state_percent": {"Fe 3d": 75, "O 2p": 13, "As 4s": 6, "Ca 3d": 2, "As 4p": 1, "the rest": 3}}, "structure": {"cell": {"a": 5.131, "c": 4.551}, "sites": [["Ca", "2c", 0.5, 0, 0], ["Fe", "1a", 0, 0, 0.4586], ["As", "1b", 0.5, 0.5, 0.4426], ["O", "1a", 0, 0, 0.862], ["O", "1b", 0.5, 0.5, 0.8179], ["O", "4d", 0.2627, 0.2627, 0.3371]], "relaxed_in": "r²SCAN+U (U = 2.5 eV on Fe)", "starting_structure": "a calculated one from the Alexandria database"}, "ground_state": {"method": "r²SCAN+U", "program": "our DFT code", "energy_above_hull_meV_per_atom": 126, "magnetic_order": "antiferromagnetic"}, "run_times": {"this_property": ["Our DFT code, r²SCAN+U single point with density of states, 2 runs (20 atoms, 5×5×5 k-mesh, 11×11×11 k-mesh for the density of states, spin-polarised): 43 to 50 s each on 16 vCPUs (AMD EPYC).", "Of these, the runs added for the analysis of the shells (methods run: r²SCAN+U) used 11 vCPU-minutes.", "Of these, the runs added for the analysis of the band edges (methods run: r²SCAN+U) used 13 vCPU-minutes.", "A calculation may also rest on runs that weren't added for it."]}}